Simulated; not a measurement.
{"formula": "Y2S3", "space_group": "P2_1/m", "property": "the gap's shift by zero-point motion and by warming, and its slope", "method": {"name": "the gap with temperature, starting from the crystal as relaxed in r²SCAN", "program": "VASP 6.6.1; our DFT code; the learned potential PET-OMAD; the learned potential PET-MAD", "settings": {"functional": "r2SCAN"}, "run_in": "r²SCAN", "by_quantity": ["band gap: r²SCAN's gap plus its shift to 300 K, by r²SCAN's harmonic phonons, and in part a learned potential's expansion of a structure that it relaxed and DFT didn't", "slope of the gap with temperature, zero-point shift of the gap: r²SCAN's harmonic phonons, and in part a learned potential's expansion of a structure that it relaxed and DFT didn't"], "in_general": "Second-order perturbation theory (Allen, Heine and Cardona, non-adiabatic) shifts the ground state's band edges by PBEsol's or r²SCAN's harmonic phonons, corrected for long polar waves. Thermal expansion comes from a learned potential, which relaxes the crystal itself, and its effect from the ground state's method. Anharmonicity, spin–orbit coupling and excitons are omitted. PBE's zero-point shifts mostly lie within 25% of measured ones (Miglio and others, 2020), and slopes are usually too gentle. A run that names no functional takes r²SCAN where the tool allows that for the crystal, and otherwise PBEsol. In our tests on 15 crystals, r²SCAN's zero-point shifts were 40% over measured ones at the median. PBEsol's shifts are ABINIT's or Quantum ESPRESSO 7.5's, with our own pseudopotentials. r²SCAN's are VASP's, from displaced supercells. Our scripts join the sums and work out α, the expansion, supercells' force constants and, outside ABINIT, the longest waves."}, "caution": "Some of these results are doubtful; see the notes after them.", "values": {"zero-point_shift_of_the_gap_with_r²SCAN's_phonons_in_meV": -146, "shift_of_the_gap_at_300_K_from_the_static_crystal's_with_r²SCAN's_phonons_in_meV": -209, "change_of_the_gap_with_temperature_near_300_K_with_r²SCAN's_phonons_in_meV/K": -0.381, "change_of_the_gap_with_temperature_near_300_K_at_a_fixed_lattice_with_r²SCAN's_phonons_in_meV/K": -0.458, "zero-point_shift_of_the_gap_at_a_fixed_lattice_with_r²SCAN's_phonons_in_meV": -158, "shift_of_the_gap_at_300_K_at_a_fixed_lattice_with_r²SCAN's_phonons_in_meV": -237, "band_gap_at_300_K_with_r²SCAN's_phonons_in_eV": 1.66, "Fröhlich_coupling_α_of_the_more_strongly_coupled_carrier_with_r²SCAN's_phonons": 1.9}, "structure": {"cell": {"a": 10.201, "b": 4.033, "c": 17.646, "beta": 98.63}, "sites": [["Y", "2e", 0.013, 0.25, 0.101], ["Y", "2e", 0.3112, 0.25, 0.4798], ["Y", "2e", 0.3126, 0.25, 0.7796], ["Y", "2e", 0.3757, 0.25, 0.0699], ["Y", "2e", 0.6702, 0.25, 0.7185], ["Y", "2e", 0.9513, 0.25, 0.3852], ["S", "2e", 0.1323, 0.25, 0.9687], ["S", "2e", 0.1816, 0.25, 0.3184], ["S", "2e", 0.2306, 0.25, 0.6273], ["S", "2e", 0.4484, 0.25, 0.9248], ["S", "2e", 0.4928, 0.25, 0.2319], ["S", "2e", 0.5491, 0.25, 0.5757], ["S", "2e", 0.7897, 0.25, 0.8687], ["S", "2e", 0.8619, 0.25, 0.2177], ["S", "2e", 0.8844, 0.25, 0.5327]], "relaxed_in": "r²SCAN", "starting_structure": "a measured one from the Crystallography Open Database"}, "notes_on_the_results": {"notes": ["The gap with temperature, by the non-adiabatic theory of Allen, Heine and Cardona in VASP, with r²SCAN's electrons and harmonic phonons in the ground state's own cell. Between the ground state's band edges this calculation has a gap of 1.89 eV.", "At a fixed lattice, zero-point motion moves the valence edge (at Γ) by +89 meV and the conduction edge (at Γ) by −69, and so the gap by −158. At 300 K these are +138, −100 and −237 meV.", "For comparison, the long-range field of polar phonons alone would bind a hole by 75 meV (α = 1.9, with ⟨√m⟩² = 1 electron masses), and an electron by 65 meV (α = 1.7, with ⟨√m⟩² = 0.77 electron masses). That is Fröhlich's αħω, with ε∞ = 6.0, ε₀ = 15.0 and a mean polar phonon of 39 meV. The Born charges and ε∞ are by perturbation theory in our DFT code, with r²SCAN.", "The phonons' mean energy is 24 meV. The atoms' root mean square displacements along one axis at 0 and 300 K are, in pm: S 5.2 and 9.2; Y 4.1 and 9.0.", "The thermal expansion is by the quasi-harmonic approximation to first order, in the learned potential PET-OMAD, on a structure that the potential relaxed and DFT didn't. Put on the ground state's own cell, it changes the volume by +0.48% at 0 K and +1.03% at 300 K, by which temperature it has changed a by +0.39%, b by +0.49% and c by +0.15%. In r²SCAN that moves the gap by +12 and +28 meV, with a slope of +0.077 meV/K near 300 K. A second learned potential, PET-MAD, gives its own expansion, likewise of a structure that it relaxed, by which the gap in r²SCAN moves by +11 and +26 meV, with a slope of +0.073 meV/K. Such potentials' expansions are typically 10 to 20% off measurement, and they often err on which axis expands more.", "In all, the gap lies −146 meV from the static crystal's at 0 K, and −209 meV at 300 K. Near 300 K it changes by −0.381 meV/K: −0.458 by vibrations and +0.077 by expansion. With r²SCAN's static gap of 1.87 eV, that leaves 1.66 eV at 300 K.", "The phonons were calculated in one supercell, of 90 atoms and with one wave vector for its electrons, and interpolated to a mesh of 8×18×4, with a correction for longer polar waves. Halving that mesh moves the shifts at 0 and 300 K by 21 and 13 meV, and the slope by 0.04 meV/K. The sum's broadening, of 20 meV, makes the polar phonons' part of the slope a tenth or two too steep."], "on_the_method": {"caveats": ["A second learned potential, PET-MAD, gives its own expansion, likewise of a structure that it relaxed, by which the gap in r²SCAN moves by +11 and +26 meV, with a slope of +0.073 meV/K. Such potentials' expansions are typically 10 to 20% off measurement, and they often err on which axis expands more."]}}, "run_times": {"this_calculation": ["Our DFT code, r²SCAN single point, 8 runs (30 atoms): from 8 s to 23 s (both of those: 60 k-points) on 16 vCPUs, summing to 2.0 min.", "Our DFT code, r²SCAN DFPT permittivity and Born charges with their ground state (30 atoms, 24 k-points, further k-points of its own for the field's response): 72 s on 16 vCPUs (AMD EPYC).", "The learned potential PET-OMAD, relaxation, and quasi-harmonic phonons in supercells (30-atom unit cell): 2.6 min on 16 vCPUs (Intel Xeon).", "Our DFT code, r²SCAN single point with band energies, 7 runs (30 atoms, 16 k-points, bands at 42 k-points): 12 to 47 s each on 16 vCPUs, summing to 3.2 min.", "The learned potential PET-MAD, relaxation, and quasi-harmonic phonons in supercells (30-atom unit cell): 4.1 min on 16 vCPUs (Intel Xeon)."]}}